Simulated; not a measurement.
{"property": "capture of carriers at a defect's level", "host": "β-Ga₂O₃", "formula": "Ga2O3", "space_group": "C2/m", "defect": "Ca on a site of Ga next to Cl on a site of O", "symbol": "Ca_Ga–Cl_O", "level": "(+1/0)", "lies_on": "site 1 of O's 3 kinds (3 Ga at a mean 1.91 Å in the crystal) and site 2 of Ga's 2 kinds (6 O at a mean 2.00 Å in the crystal)", "series": ["Capture at the levels of Ca_Ga–Cl_O in β-Ga₂O₃", "Capture at the (+1/0) level of Ca_Ga in β-Ga₂O₃, alone and with a neighbouring defect", "Capture at the (+1/0) level of Cl_O in β-Ga₂O₃, alone and with a neighbouring defect"], "method": "Every value is calculated by DFT, and not measured, in our plane-wave PAW DFT code. Each is under its method's name: the screened hybrid HSE06; DD-r²SCAN, which is r²SCAN with a share of 1/ε∞ = 0.265 of unscreened exact exchange; the middle-range hybrid HISS; or plain r²SCAN, whose gap is too narrow. The cell has 170 sites, on r²SCAN's lattice, with one mean-value k-point and smooth cutoffs centred on 510 eV (HSE06 and HISS) and 540 eV (DD-r²SCAN and r²SCAN). Each charge's start came from a search of many sites, shapes and spins in r²SCAN and HSE06, on an earlier build. HSE06 relaxed those starts. To find two states that a downhill path joins, one charge's structure is then given the other charge and relaxed. Each method relaxed both states at those spins, and followed each along the line through the minima, with closed shells kept unpolarised. Lower electronic states were searched for at both minima's structures, and not at the other points. The points take a looser SCF tolerance than the default, which moved a test's energy by under 0.2 meV. Where the carrier leaves its orbital on the defect, the difference of the two curves is extended as a straight line. Levels have Kumagai and Oba's correction (Phys. Rev. B 89, 195205), and count from that method's own band edges. The ions beyond the cell are added, as a second vibration that a point charge displaces, to the relaxation energies, Huang–Rhys factors, light, barriers and cross-sections. Cross-sections follow Alkauskas, Yan and Van de Walle (Phys. Rev. B 90, 075202), on each method's anharmonic curves. All take HSE06's electron–phonon coupling with the bands within 26 meV of the edge, uncorrected for the cell's charge, and a point charge's Sommerfeld factor at HSE06's harmonic mean mass. That analysis is by our own code. There is no spin–orbit coupling, dispersion term, vibrational entropy or narrowing of the gap by vibrations.", "lab_check": {"result": "This kind missed most of the marks that were set before it was compared with measurements. Only its levels passed. The figures are HSE06's, mostly for Si, Ge and GaN, and no gate oxide or silicon nitride was checked.", "levels": "Passed in HSE06 and DD-r²SCAN, and missed in the other two. 55 of 57 were found, and missed by 0.13 eV on average (10% of the gap), and by up to 0.67. DD-r²SCAN's missed by 0.13, HISS's by 0.18 and r²SCAN's by 0.28. Differences within a host missed by 0.14 eV, which is 90% of their mean size, though those over 0.2 eV had the right sign in 93% of pairs. The only three in oxides (Ga₂O₃ and ZnO) were all about 0.4 eV too shallow (34 to 71% of their depth). HSE06's gaps of GaN and AlN are 8% too narrow, and the other hybrids' 5 to 16% too wide. Oxides' gaps may be further off.", "relaxation_energies": "Missed. 20 were too large by 0.17 eV on average (53% of the measured mean), as an offset and not a factor, and the other hybrids' were larger still. In GaN about 0.07 eV of that comes from how the measured ones are defined. Changes within a host were good to 28%, and those over 0.1 eV had the right sign in 96% of pairs. Ten phonon energies were 37% too low, largely as they leave out the ions beyond the cell.", "light": "Missed. All 16 energies were too low, by 0.45 eV on average (17%; DD-r²SCAN's missed by 12% and HISS's by 11%) and by up to 1.3 in ZnO, though changes over 0.2 eV within a host all had the right sign. Ten widths in GaN were within 11% on average, but their order was unreliable.", "cross_sections": "Missed badly. 30 of 44 got a value. The 16 that release under three times their relaxation energy were off by a median factor of 10, and by up to 10⁵. The other 14 were off by a median factor of about 6,000, and by up to 10¹⁰ or more, nearly all too low, as were all 7 at attractive centres.", "barriers": "Missed. The cross-sections' own had a value for only 11, which missed by 0.02 eV on average, or as much as their size. Of the 16 classical barriers on the curves, 8 were under 0.1 eV, and the rest were 0.12 to 2.3 eV. So a high barrier or a small cross-section here doesn't show that the real capture is slow."}, "known_error": "A random sample, of 69 levels of 25 defects, was repeated in HSE06 in a cell about twice as large, at one k-point. In gaps over 2 eV the levels moved by 0.3% of the gap on average, the relaxation energies by 1.5% of their mean and the barriers by 5% of theirs. In narrower gaps those were 1.3%, 7% and 27%, the last mostly in a few cases. Cross-sections typically moved under twofold, but at worst by over 10⁵ (in Ge). By the later, fuller set of those repeats, about one in nine distances between the minima, and one in seven Huang–Rhys factors, moved by 10% or more. Searching 26 crossings in all coordinates changed their barriers by about 20% of their mean, and lowered 5 by over 0.1 eV. In a small cell, VASP's HSE06 repeated 172 sums of the two relaxation energies to 0.3% of their mean in the wider gaps, and to 0.5% in the narrower. In one more it ended in another electronic state, and was 55% higher. A barrier that rests on an extended curve is rough. Searching 61 defects again, with three times the random moves, found a lower state at 7 of their 183 stable charges (4%).", "definitions": "Q is the mass-weighted distance along the straight line from the higher charge's minimum (x = 0) to the lower's (x = 1). A charge's relaxation energy is its energy at the other's structure above its own minimum. Its phonon energy is from the cell's curvature along Q about that minimum, and its Huang–Rhys factor counts the phonons in its relaxation. A barrier on the curves is the least classical energy at which the two states meet, with the carrier at its band's edge. Tunnelling or a crossing off the line can make a real activation energy far lower, and a repulsive centre's field adds to it. Marcus's is (released − λ)²/4λ, for the mean relaxation energy λ, where the two are within twofold. A capture is inverted if it releases more than the final charge's relaxation energy. Light's energies are vertical ones, between the level and that band's edge. They're given where they lie in the gap and both charges keep the carrier on the defect, and don't show that it glows. A width is at half height, for a Gaussian. It takes one vibration along the line for all those in the cell, and so is narrower than they would give wherever soft and stiff ones both take part. A cross-section is for direct capture by many phonons alone, into one final structure, and is the coefficient over √(3kT/m), with the density-of-states mass. It leaves out capture through excited or hydrogen-like states, other vibrations, Auger capture and light, so a real one can be far larger. The carrier is taken to be in its band, though many oxides trap holes by themselves. A host's atom between the sites, with an empty site beside it, has sometimes just swung aside by about 1 Å, with its bonds whole. A small v is a vacancy.", "notes_with_values_in_HSE06_unless_they_name_another_method": ["In this host HSE06 traps a hole with no defect, about 0.24 eV from its band's edge. So a defect binds one only by as much as its level is deeper than that.", "Some of these results are doubtful; see the notes after them."], "band_gap_eV": {"HSE06": 4.21, "DD-r²SCAN": 5.54, "HISS": 5.39, "r²SCAN": 3.02}, "level_above_valence_band_eV": {"HSE06": 0.49, "DD-r²SCAN": 1.29, "HISS": 1.12, "r²SCAN": -0.1}, "distance_between_the_minima_u½Å": {"HSE06": 2.96, "DD-r²SCAN": 3.06, "HISS": 3.11, "r²SCAN": 0.72}, "longest_move_of_an_atom_Å": {"HSE06": 0.22, "DD-r²SCAN": 0.22, "HISS": 0.23, "r²SCAN": 0.04}, "part_of_each_relaxation_energy_from_ions_beyond_the_cell_eV": 0.3, "states": [{"charge": 1, "net_spin_μB": 1, "structure_in_HSE06": "One Ca lies 0.36 Å from a 6-fold site of Ga, with 5 O at 2.11 to 2.36 Å and 1 Cl at 2.55 Å. One Cl lies 0.44 Å from a 3-fold site of O, with 2 Ga at 2.24 to 2.41 Å, 1 Ca at 2.55 Å and 3 O at 2.78 to 2.85 Å. Those two atoms are 2.55 Å apart.", "relaxation_is_a_rough_one_from_an_extended_curve_in": "HSE06 and r²SCAN", "relaxation_energy_eV": {"HSE06": 0.95, "DD-r²SCAN": 1.25, "HISS": 1.35, "r²SCAN": 0.34}, "phonon_energy_meV": {"HSE06": 28, "DD-r²SCAN": 29, "HISS": 30, "r²SCAN": 22}, "Huang_Rhys_factor": {"HSE06": 27.0, "DD-r²SCAN": 36.0, "HISS": 39.0, "r²SCAN": 5.6}}, {"charge": 0, "net_spin_μB": 0, "structure_in_HSE06": "One Ca lies on a 6-fold site of Ga, with 5 O at 2.12 to 2.29 Å and 1 Cl at 2.54 Å. One Cl lies 0.49 Å from a 3-fold site of O, with 2 Ga at 2.24 to 2.40 Å, 1 Ca at 2.54 Å and 3 O at 2.75 to 2.87 Å. Those two atoms are 2.54 Å apart.", "relaxation_energy_eV": {"HSE06": 1.35, "DD-r²SCAN": 1.48, "HISS": 1.53, "r²SCAN": 0.37}, "phonon_energy_meV": {"HSE06": 33, "DD-r²SCAN": 34, "HISS": 35, "r²SCAN": 36}, "Huang_Rhys_factor": {"HSE06": 35.0, "DD-r²SCAN": 38.0, "HISS": 39.0, "r²SCAN": 5.9}}], "electron_capture": {"reaction": "Ca_Ga–Cl_O(+1) + e⁻ → Ca_Ga–Cl_O(0)", "centre": "attractive", "energy_released_eV": {"HSE06": 3.72, "DD-r²SCAN": 4.25, "HISS": 4.27, "r²SCAN": 3.12}, "barrier_rests_on_an_extended_curve_in": "r²SCAN", "barrier_on_the_curves_eV": {"r²SCAN": "2.2 to over 2.5, by where the extension begins"}, "Marcus's_barrier_eV": {"HSE06": 1.43, "DD-r²SCAN": 1.53, "HISS": 1.38, "r²SCAN": "over 2.5"}, "emitted_light_eV": {"HSE06": 2.36, "DD-r²SCAN": 2.77, "HISS": 2.74, "r²SCAN": 2.75}, "its_width_at_0_K_eV": {"HSE06": 0.57, "DD-r²SCAN": 0.58, "HISS": 0.59, "r²SCAN": 0.39}, "absorbed_light_that_frees_the_carrier_eV": {"DD-r²SCAN": 5.49}, "doubts_on_the_cross_section": "An attractive centre often captures much faster through its hydrogen-like states.", "direct_multiphonon_cross_section_at_300_K_cm²": {"HSE06": "under 1e-24", "DD-r²SCAN": "under 1e-24", "HISS": "under 1e-24"}, "in_HSE06": {"coupling_eV_per_u½Å": 0.0059, "coupling_taken_at": "Ca_Ga–Cl_O(+1)", "Sommerfeld_factor_at_300_K": 7.7}}, "hole_capture": {"reaction": "Ca_Ga–Cl_O(0) + h⁺ → Ca_Ga–Cl_O(+1)", "centre": "neutral", "energy_released_eV": {"HSE06": 0.49, "DD-r²SCAN": 1.29, "HISS": 1.12, "r²SCAN": -0.1}, "barrier_rests_on_an_extended_curve_in": "HSE06, DD-r²SCAN and r²SCAN", "barrier_on_the_curves_eV": {"HSE06": 0.07, "DD-r²SCAN": 0.0, "HISS": 0.01}, "Marcus's_barrier_eV": {"HSE06": 0.09, "DD-r²SCAN": 0.0, "HISS": 0.02, "r²SCAN": 0.15}, "absorbed_light_that_frees_the_carrier_eV": {"HSE06": 1.84, "DD-r²SCAN": 2.77, "HISS": 2.65, "r²SCAN": 0.27}, "doubts_on_the_cross_section": "A value over 1.1e-14 cm² passes what s-wave scattering allows at 300 K, so it only shows that the capture is very fast.", "direct_multiphonon_cross_section_at_300_K_cm²": {"HSE06": 3.5e-15, "DD-r²SCAN": 4.2e-14, "HISS": 2.8e-14, "r²SCAN": 7.8e-18}, "its_range_among_the_hybrids_in_decades": 1.1, "in_HSE06": {"coupling_eV_per_u½Å": 0.033, "coupling_taken_at": "Ca_Ga–Cl_O(+1)", "Sommerfeld_factor_at_300_K": 1.0, "coefficient_at_300_K_cm³_per_s": 2.1e-08, "cross_section_cm²": {"150 K": 2.4e-15, "450 K": 4.4e-15}, "its_activation_energy_near_300_K_eV": 0.02}}, "agreement_between_methods": {"the_level_lies": {"in the gap's lower half": "HSE06, DD-r²SCAN and HISS", "outside the gap": "r²SCAN"}, "the_lower_barrier_on_the_curves_is": {"the hole's": "HSE06, DD-r²SCAN and HISS"}, "the_electron's_capture_is": {"inverted": "HSE06, DD-r²SCAN, HISS and r²SCAN"}, "the_hole's_capture_is": {"not inverted": "HSE06, HISS and r²SCAN", "inverted": "DD-r²SCAN"}, "range_of_λ_among_the_hybrids_as_percent_of_its_mean": 22}, "atoms_in_HSE06": {"orbital_that_takes_the_carrier": "By Löwdin's projections at x = 0.5 and one k-point, which can make like atoms differ, it has 68% on O5 (mostly p) and 6% on O8 (mostly p), and 4% on the half of the atoms that is furthest from the defect.", "bonds_and_near_distances_that_change_most_Å_from_+1_to_0": ["O7–Ca1 2.962 → 3.146", "Ga3–O5 2.068 → 1.894", "O5–Ca1 2.358 → 2.212", "Ga4–O5 1.905 → 1.794", "O9–Ga3 1.955 → 2.064", "O3–Ca1 2.222 → 2.290"], "columns": "atom | place at x = 0, in Å from the defect's middle | move to x = 1, in Å | moments at x = 0 and 1, in μB | Bader charges likewise", "nearest_atoms": ["Ca1 | -0.47 0.84 0.83 | 0.06 0.05 -0.12 | 0.01 0.00 | 1.57 1.56", "Cl1 | 0.47 -0.84 -0.83 | 0.03 -0.05 -0.02 | 0.00 0.00 | -0.67 -0.67", "O1 | -2.41 0.79 0.02 | -0.02 0.00 0.06 | 0.01 0.00 | -1.36 -1.37", "O2 | -0.39 2.59 2.11 | 0.01 -0.03 0.00 | 0.00 0.00 | -1.36 -1.36", "O3 | -0.39 -0.98 2.09 | 0.00 0.03 -0.03 | 0.00 0.00 | -1.36 -1.36", "Ga1 | -0.53 -0.75 -2.83 | -0.01 0.02 -0.01 | 0.00 0.00 | 1.93 1.93", "O4 | 1.76 0.81 1.34 | 0.03 -0.03 0.03 | 0.01 0.00 | -1.36 -1.36", "O5 | 0.05 2.52 -0.74 | 0.14 -0.01 0.07 | 0.81 0.00 | -0.80 -1.36", "Ga2 | -0.31 -2.45 0.78 | -0.01 0.01 0.00 | 0.00 0.00 | 2.02 2.01", "O6 | 2.57 0.81 -1.82 | 0.03 -0.02 -0.01 | 0.01 0.00 | -1.34 -1.34", "O7 | -2.62 0.79 2.87 | -0.04 0.00 0.04 | 0.00 0.00 | -1.35 -1.34", "Ga3 | -0.26 3.98 0.69 | 0.03 -0.09 -0.14 | 0.01 0.00 | 2.05 2.05", "O8 | -2.15 3.79 0.19 | -0.04 0.03 0.02 | 0.05 0.00 | -1.32 -1.34", "Ga4 | -0.41 2.33 -2.58 | 0.06 0.02 0.20 | 0.01 0.00 | 1.99 1.98", "O9 | -0.40 5.43 2.00 | 0.00 -0.03 -0.04 | 0.00 0.00 | -1.35 -1.34", "O10 | 2.51 3.80 -1.82 | 0.06 0.03 -0.02 | 0.02 0.00 | -1.33 -1.34"]}, "curves_in_HSE06": {"columns": "x | Q in u½Å | the cell's energy in eV above its own minimum, of Ca_Ga–Cl_O(+1) | of Ca_Ga–Cl_O(0). Brackets mark a point that the curve leaves out, as one charge's electrons are changing their state there or before it, and a dash one that wasn't obtained.", "points": ["-1.80 | -5.34 | 2.598 | 6.937", "-1.32 | -3.89 | 1.396 | 4.972", "-0.86 | -2.54 | 0.598 | 3.344", "-0.42 | -1.25 | 0.146 | 2.047", "0.00 | 0.00 | 0.000 | 1.056", "0.25 | 0.74 | 0.049 | 0.610", "0.50 | 1.48 | 0.189 | 0.278", "0.75 | 2.22 | 0.383 | 0.071", "1.00 | 2.96 | (0.548) | 0.000", "1.35 | 4.00 | (0.739) | 0.151", "1.70 | 5.03 | – | 0.613", "2.04 | 6.05 | – | 1.412", "2.40 | 7.09 | – | 2.612"]}, "host_crystal": {"primitive_cell_Å": ["0.0000 3.0398 0.0000", "-1.3888 0.0000 5.6410", "6.1283 -1.5199 0.0022"], "supercell_matrix": [[-2, -2, -1], [-4, 1, 0], [1, -1, -2]], "nearest_image_Å": 12.6, "means_over_directions_in_r²SCAN": {"optical_permittivity": 3.78, "static_permittivity": 11.0, "mean_longitudinal_optical_phonon_meV": 80}, "masses_of_one_band_and_valley_in_HSE06": {"electron": {"density_of_states": 0.27, "harmonic_mean": 0.27}, "hole": {"density_of_states": 3.7, "harmonic_mean": 3.6}}}, "notes_on_the_results": {"notes_with_values_in_HSE06_unless_they_name_another_method": ["In DD-r²SCAN the carrier changes its orbital on the defect between the minima. The curves keep to one orbital, so barriers beyond that change are less sure.", "In r²SCAN the level lies outside the gap, so one of the two charges would give up its carrier to a band.", "In r²SCAN part of the carrier's orbital lies far from the defect's middle, so its values may depend on the cell's size."]}, "run_times": ["HSE06 relaxation and search for lower electronic states in our DFT code, 3 runs (170 atoms): 23 to 33 s each on one H100.", "HSE06 in our DFT code: both charges' relaxations, the points of both curves, and the searches for lower electronic states (170 atoms): 209 s on one H100.", "HSE06 relaxation of the perfect supercell, and band edges in the primitive cell, in our DFT code (170 atoms): 19 s on one H200.", "HSE06 electron–phonon couplings with the band edges in our DFT code (170 atoms): 182 s on one H100.", "DD-r²SCAN in our DFT code: both charges' relaxations, the points of both curves, and the searches for lower electronic states (170 atoms): 287 s on one H100.", "DD-r²SCAN relaxation of the perfect supercell, and band edges in the primitive cell, in our DFT code (170 atoms): 17 s on one H200.", "HISS in our DFT code: both charges' relaxations, the points of both curves, and the searches for lower electronic states (170 atoms): 271 s on one H100.", "HISS relaxation of the perfect supercell, and band edges in the primitive cell, in our DFT code (170 atoms): 51 s on one H200.", "r²SCAN in our DFT code: both charges' relaxations, the points of both curves, and the searches for lower electronic states (170 atoms): 1,142 s on 32 vCPUs (AMD EPYC 9755).", "r²SCAN relaxation of the perfect supercell, and band edges in the primitive cell, in our DFT code (170 atoms): 20 s on 32 vCPUs (AMD EPYC)."]}